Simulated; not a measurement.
{"formula": "LaRhIrAl5", "space_group": "Imm2", "property": "plasma frequency and Fermi velocity", "method": {"name": "r²SCAN", "program": "The DFT code and BoltzTraP2 26.3.1", "known_error": "In our tests on 28 metals, its plasma frequencies missed the measured ones by 13% in the median and were mostly too high, most of all in the magnets Fe and FeSn, at 1.7 and 2.6 times the measured."}, "notes": ["BoltzTraP2 interpolated the bands from 645 irreducible k-points. The sums over the Fermi surface are at 300 K, without spin–orbit coupling. The plasma frequency is Drude's, unscreened. All electrons are taken to have one mean free path λ, which isn't calculated. Correlations that make electrons heavier are left out."], "values": {"plasma_frequency_eV": 4.73, "rms_fermi_velocity_1e5_m_per_s": 6.15, "resistivity_times_mean_free_path_1e-16_ohm_m2": 14.3, "lowest_plasma_frequency_eV": 3.62, "highest_plasma_frequency_eV": 5.43, "resistivity_times_mean_free_path_along_best_axis_1e-16_ohm_m2": 10.8, "resistivity_times_mean_free_path_along_worst_axis_1e-16_ohm_m2": 23.1}, "structure": {"cell": {"a": 4.095, "b": 7.256, "c": 9.908}, "sites": [["La", "2a", 0, 0, 0], ["Rh", "2b", 0, 0.5, 0.237], ["Ir", "2b", 0, 0.5, 0.7603], ["Al", "2b", 0, 0.5, 0.0001], ["Al", "4d", 0, 0.1882, 0.3383], ["Al", "4d", 0, 0.1877, 0.6573]], "relaxed_in": "r²SCAN", "starting_structure": "a calculated one from the Open Quantum Materials Database"}, "ground_state": {"method": "r²SCAN", "program": "dft", "energy_above_hull_meV_per_atom": 59, "magnetic_order": "none"}, "notes_on_the_results": {"notes": ["The plasma frequency is 5.43 eV along a, 4.96 along c and 3.62 along b, with a root mean square of 4.73. On their own k-mesh, these sums have 0.42 states per eV and atom at the Fermi level.", "The resistivity times λ is 10.8 × 10⁻¹⁶ Ω m² along a, 13.6 along c and 23.1 along b, with a harmonic mean of 14.3."]}, "run_times": {"this_property": ["r²SCAN single point with band energies (8 atoms, 288 k-points, bands at 98 k-points): 23 s on 4 vCPUs (Intel Xeon).", "r²SCAN single point with band energies, 4 runs (8 atoms, 288 k-points): from 9 s (bands at 244 k-points) to 16 s (bands at 320 k-points) on 16 vCPUs (AMD EPYC), summing to 50 s.", "BoltzTraP2, band interpolation and Boltzmann transport, 3 runs (8 atoms): from 6 s (5 bands, 98 irreducible k-points) to 7 s (5 bands, 645 irreducible k-points) on 4 vCPUs (AMD EPYC), summing to 20 s.", "Together these used 16 vCPU-minutes."]}}